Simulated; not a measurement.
{"series": "Permittivity and gap: a (001) superlattice of rutile TiO₂ and GeO₂, stress-free", "what_changes": "the number of planes of each", "about": "These values are gathered from the members' own records, and the series may have further members that aren't given here. A pair of members is compared in the methods that have both. The methods disagree on it if two put it in opposite orders, each by more than any stated margin, and it's otherwise too close to tell if one is within that margin. Signs are counted likewise. A percentage is null where the mean size is within the margin. Agreement between methods doesn't show that they're right.", "quantities": [{"quantity": "1000 over the mean static permittivity", "methods_and_checks": [{"for": ["TiO₂ alone"], "about": "DFT in VASP at 0 K, in small ordered cells, from structures that the learned potential PET-MAD proposed. Each functional has its own relaxations. A ferroelectric cell's permittivity is that of one frozen domain. So a dopant or strain that makes it more polar can lower it here, and yet raise it at room temperature, by bringing the Curie point nearer. No such permittivity has a check against measurements. Of the checks against measurements that bear on such cells, r²SCAN+rVV10 passed 1 and missed 2, as the members' records say. Undoped rutile TiO₂ is much too soft here. Its permittivity in r²SCAN+rVV10 is about 270 along a and 440 along c, against a measured 90 and 167 at room temperature, and 115 and 251 at 4 K (Samara and Peercy). So it probably turns polar too readily with strain or dopants. In PBEsol even the stress-free crystal distorts, by its vibration at (½, ½, ¼), which the real one doesn't."}, {"for": ["7 and 1", "5 and 1", "3 and 1", "2 and 1", "1 and 1", "2 and 2", "3 and 3", "1 and 3"], "about": "DFT in VASP at 0 K, in small ordered cells, from structures that the learned potential PET-MAD proposed. Each functional has its own relaxations. A ferroelectric cell's permittivity is that of one frozen domain. So a dopant or strain that makes it more polar can lower it here, and yet raise it at room temperature, by bringing the Curie point nearer. No such permittivity has a check against measurements. Of the checks against measurements that bear on such cells, r²SCAN+rVV10 passed 1 and missed 2, as the members' records say. None was of a superlattice. Undoped rutile TiO₂ is much too soft here. Its permittivity in r²SCAN+rVV10 is about 270 along a and 440 along c, against a measured 90 and 167 at room temperature, and 115 and 251 at 4 K (Samara and Peercy). So it probably turns polar too readily with strain or dopants. In PBEsol even the stress-free crystal distorts, by its vibration at (½, ½, ¼), which the real one doesn't."}], "members": [{"member": "TiO₂ alone", "note": "Its own record lists a doubt.", "r²SCAN+rVV10": 3.1, "PBEsol": 2.1, "LDA": 4.1}, {"member": "7 and 1", "r²SCAN+rVV10": 6.1, "PBEsol": 5.2, "LDA": 5.7}, {"member": "5 and 1", "r²SCAN+rVV10": 7.1, "PBEsol": 6.1, "LDA": 7.6}, {"member": "3 and 1", "note": "By formal charges, its ions' shifts give a polarisation in µC/cm² of 13.4 in r²SCAN+rVV10, 16.9 in PBEsol and 14.2 in the LDA. Its own record lists a doubt.", "r²SCAN+rVV10": 12.6, "PBEsol": 12.3, "LDA": 13.7}, {"member": "2 and 1", "note": "Its own record lists a doubt.", "r²SCAN+rVV10": 16.1, "PBEsol": 16.6, "LDA": 15.9}, {"member": "1 and 1", "r²SCAN+rVV10": 19.1, "PBEsol": 12.3, "LDA": 17.7}, {"member": "2 and 2", "r²SCAN+rVV10": 11.5, "PBEsol": 3.9, "LDA": 8.3}, {"member": "3 and 3", "note": "By formal charges, its ions' shifts give a polarisation in µC/cm² of 10.2 in r²SCAN+rVV10, 12.2 in PBEsol and 11.3 in the LDA. Its own record lists a doubt.", "r²SCAN+rVV10": 24.1, "PBEsol": 24.8, "LDA": 26.8}, {"member": "1 and 3", "r²SCAN+rVV10": 45.3, "PBEsol": 38.7, "LDA": 43.4}], "agreement": {"margin": 0.5, "all methods": {"on_each_member's_sign": {"agree": 9, "disagree": 0}, "on_each_pair's_order": {"agree": 32, "disagree": 3, "too_close_to_tell": 1}}, "PBEsol against r²SCAN+rVV10": {"on_each_member's_sign": {"agree": 9, "disagree": 0}, "on_each_pair's_order": {"agree": 32, "disagree": 3, "too_close_to_tell": 1}, "mean_difference": -2.56, "mean_absolute_difference_as_percent_of_the_mean_size": 17.5, "mean_absolute_difference_in_changes_between_members_as_percent_of_their_mean_size": 27.0}, "LDA against r²SCAN+rVV10": {"on_each_member's_sign": {"agree": 9, "disagree": 0}, "on_each_pair's_order": {"agree": 36, "disagree": 0}, "mean_difference": -0.2, "mean_absolute_difference_as_percent_of_the_mean_size": 8.6, "mean_absolute_difference_in_changes_between_members_as_percent_of_their_mean_size": 15.2}}}, {"quantity": "the gap, in eV", "methods_and_checks": [{"for": ["TiO₂ alone"], "about": "DFT in VASP at 0 K, in small ordered cells, from structures that the learned potential PET-MAD proposed. Each functional has its own relaxations, but for the hybrids and any G₀W₀, which are on the r²SCAN+rVV10 structures. Of the checks against measurements that bear on such cells, HSE06 passed 1 and missed none, as the members' records say."}, {"for": ["7 and 1", "5 and 1", "3 and 1", "2 and 1", "1 and 1", "2 and 2", "3 and 3", "1 and 3"], "about": "DFT in VASP at 0 K, in small ordered cells, from structures that the learned potential PET-MAD proposed. Each functional has its own relaxations, but for the hybrids and any G₀W₀, which are on the r²SCAN+rVV10 structures. Of the checks against measurements that bear on such cells, HSE06 passed 1 and missed none, as the members' records say. None was of a superlattice."}], "members": [{"member": "TiO₂ alone", "note": "Its own record lists a doubt.", "r²SCAN+rVV10": 2.21, "PBEsol": 1.87, "LDA": 1.84, "HSE06": 3.4, "dielectric-dependent hybrid": 3.0, "G₀W₀": 3.56}, {"member": "7 and 1", "r²SCAN+rVV10": 2.17, "PBEsol": 1.81, "LDA": 1.74, "HSE06": 3.4, "dielectric-dependent hybrid": 3.07}, {"member": "5 and 1", "r²SCAN+rVV10": 2.15, "PBEsol": 1.78, "LDA": 1.72, "HSE06": 3.38, "dielectric-dependent hybrid": 3.08}, {"member": "3 and 1", "note": "Its own record lists a doubt.", "r²SCAN+rVV10": 2.02, "PBEsol": 1.62, "LDA": 1.57, "HSE06": 3.24, "dielectric-dependent hybrid": 3.0}, {"member": "2 and 1", "note": "Its own record lists a doubt.", "r²SCAN+rVV10": 1.75, "PBEsol": 1.36, "LDA": 1.24, "HSE06": 3.0, "dielectric-dependent hybrid": 2.77}, {"member": "1 and 1", "r²SCAN+rVV10": 1.7, "PBEsol": 1.24, "LDA": 1.24, "HSE06": 2.93, "dielectric-dependent hybrid": 2.87}, {"member": "2 and 2", "r²SCAN+rVV10": 1.95, "PBEsol": 1.47, "LDA": 1.43, "HSE06": 3.29, "dielectric-dependent hybrid": 3.14}, {"member": "3 and 3", "note": "Its own record lists a doubt.", "r²SCAN+rVV10": 2.23, "PBEsol": 1.79, "LDA": 1.77, "HSE06": 3.56, "dielectric-dependent hybrid": 3.47}, {"member": "1 and 3", "r²SCAN+rVV10": 2.11, "PBEsol": 1.56, "LDA": 1.56, "HSE06": 3.52, "dielectric-dependent hybrid": 3.67}], "agreement": {"margin": 0.02, "all methods": {"on_each_member's_sign": {"agree": 9, "disagree": 0}, "on_each_pair's_order": {"agree": 19, "disagree": 13, "too_close_to_tell": 4}}, "PBEsol against r²SCAN+rVV10": {"on_each_member's_sign": {"agree": 9, "disagree": 0}, "on_each_pair's_order": {"agree": 31, "disagree": 1, "too_close_to_tell": 4}, "mean_difference": -0.421, "mean_absolute_difference_as_percent_of_the_mean_size": 20.7, "mean_absolute_difference_in_changes_between_members_as_percent_of_their_mean_size": 35.1}, "LDA against r²SCAN+rVV10": {"on_each_member's_sign": {"agree": 9, "disagree": 0}, "on_each_pair's_order": {"agree": 32, "disagree": 0, "too_close_to_tell": 4}, "mean_difference": -0.464, "mean_absolute_difference_as_percent_of_the_mean_size": 22.9, "mean_absolute_difference_in_changes_between_members_as_percent_of_their_mean_size": 28.5}, "HSE06 against r²SCAN+rVV10": {"on_each_member's_sign": {"agree": 9, "disagree": 0}, "on_each_pair's_order": {"agree": 28, "disagree": 4, "too_close_to_tell": 4}, "mean_difference": 1.27, "mean_absolute_difference_as_percent_of_the_mean_size": 62.5, "mean_absolute_difference_in_changes_between_members_as_percent_of_their_mean_size": 35.9}, "dielectric-dependent hybrid against r²SCAN+rVV10": {"on_each_member's_sign": {"agree": 9, "disagree": 0}, "on_each_pair's_order": {"agree": 22, "disagree": 11, "too_close_to_tell": 3}, "mean_difference": 1.09, "mean_absolute_difference_as_percent_of_the_mean_size": 53.5, "mean_absolute_difference_in_changes_between_members_as_percent_of_their_mean_size": 118.2}}}, {"quantity": "1000 over the static permittivity normal to the layers", "methods_and_checks": ["DFT in VASP at 0 K, in small ordered cells, from structures that the learned potential PET-MAD proposed. Each functional has its own relaxations. A ferroelectric cell's permittivity is that of one frozen domain. So a dopant or strain that makes it more polar can lower it here, and yet raise it at room temperature, by bringing the Curie point nearer. No such permittivity has a check against measurements. Of the checks against measurements that bear on such cells, r²SCAN+rVV10 passed 1 and missed 2, as the members' records say. None was of a superlattice. Undoped rutile TiO₂ is much too soft here. Its permittivity in r²SCAN+rVV10 is about 270 along a and 440 along c, against a measured 90 and 167 at room temperature, and 115 and 251 at 4 K (Samara and Peercy). So it probably turns polar too readily with strain or dopants. In PBEsol even the stress-free crystal distorts, by its vibration at (½, ½, ¼), which the real one doesn't."], "members": [{"member": "7 and 1", "r²SCAN+rVV10": 6.1, "PBEsol": 4.6, "LDA": 6.2}, {"member": "5 and 1", "r²SCAN+rVV10": 7.0, "PBEsol": 4.9, "LDA": 7.1}, {"member": "3 and 1", "note": "By formal charges, its ions' shifts give a polarisation in µC/cm² of 13.4 in r²SCAN+rVV10, 16.9 in PBEsol and 14.2 in the LDA. Its own record lists a doubt.", "r²SCAN+rVV10": 9.3, "PBEsol": 7.4, "LDA": 9.6}, {"member": "2 and 1", "note": "Its own record lists a doubt.", "r²SCAN+rVV10": 18.5, "PBEsol": 18.4, "LDA": 18.2}, {"member": "1 and 1", "r²SCAN+rVV10": 10.0, "PBEsol": 5.6, "LDA": 8.9}, {"member": "2 and 2", "r²SCAN+rVV10": 34.9, "PBEsol": 32.1, "LDA": 34.3}, {"member": "3 and 3", "note": "By formal charges, its ions' shifts give a polarisation in µC/cm² of 10.2 in r²SCAN+rVV10, 12.2 in PBEsol and 11.3 in the LDA. Its own record lists a doubt.", "r²SCAN+rVV10": 39.2, "PBEsol": 37.2, "LDA": 39.4}, {"member": "1 and 3", "r²SCAN+rVV10": 55.3, "PBEsol": 51.6, "LDA": 54.4}], "agreement": {"margin": 0.6, "all methods": {"on_each_member's_sign": {"agree": 8, "disagree": 0}, "on_each_pair's_order": {"agree": 26, "disagree": 1, "too_close_to_tell": 1}}, "PBEsol against r²SCAN+rVV10": {"on_each_member's_sign": {"agree": 8, "disagree": 0}, "on_each_pair's_order": {"agree": 26, "disagree": 1, "too_close_to_tell": 1}, "mean_difference": -2.31, "mean_absolute_difference_as_percent_of_the_mean_size": 10.3, "mean_absolute_difference_in_changes_between_members_as_percent_of_their_mean_size": 7.4}, "LDA against r²SCAN+rVV10": {"on_each_member's_sign": {"agree": 8, "disagree": 0}, "on_each_pair's_order": {"agree": 27, "disagree": 1}, "mean_difference": -0.275, "mean_absolute_difference_as_percent_of_the_mean_size": 2.0, "mean_absolute_difference_in_changes_between_members_as_percent_of_their_mean_size": 3.0}}}, {"quantity": "the permittivity between fields of ±1 MV/cm normal to the layers", "methods_and_checks": ["DFT in VASP at 0 K, in small ordered cells, from structures that the learned potential PET-MAD proposed. Each functional has its own relaxations. Of the checks against measurements that bear on such cells, r²SCAN+rVV10 passed none and missed 1, as the members' records say. None was of a superlattice."], "members": [{"member": "7 and 1", "r²SCAN+rVV10": 148.0, "PBEsol": 176.0, "LDA": 147.0}, {"member": "5 and 1", "r²SCAN+rVV10": 131.0, "PBEsol": 160.0, "LDA": 129.0}, {"member": "3 and 1", "note": "Its own record lists a doubt.", "r²SCAN+rVV10": 103.0, "PBEsol": 122.0, "LDA": 101.0}, {"member": "2 and 1", "note": "Its own record lists a doubt.", "r²SCAN+rVV10": 54.3, "PBEsol": 54.0, "LDA": 54.7}, {"member": "1 and 1", "r²SCAN+rVV10": 93.8, "PBEsol": 137.0, "LDA": 102.0}, {"member": "2 and 2", "r²SCAN+rVV10": 28.8, "PBEsol": 31.1, "LDA": 29.2}, {"member": "3 and 3", "note": "Its own record lists a doubt.", "r²SCAN+rVV10": 25.5, "PBEsol": 26.9, "LDA": 25.4}, {"member": "1 and 3", "r²SCAN+rVV10": 18.1, "PBEsol": 19.4, "LDA": 18.4}], "agreement": {"margin": 4.4, "all methods": {"on_each_member's_sign": {"agree": 8, "disagree": 0}, "on_each_pair's_order": {"agree": 26, "disagree": 1, "too_close_to_tell": 1}}, "PBEsol against r²SCAN+rVV10": {"on_each_member's_sign": {"agree": 8, "disagree": 0}, "on_each_pair's_order": {"agree": 26, "disagree": 1, "too_close_to_tell": 1}, "mean_difference": 15.5, "mean_absolute_difference_as_percent_of_the_mean_size": 20.7, "mean_absolute_difference_in_changes_between_members_as_percent_of_their_mean_size": 31.8}, "LDA against r²SCAN+rVV10": {"on_each_member's_sign": {"agree": 8, "disagree": 0}, "on_each_pair's_order": {"agree": 26, "disagree": 0, "too_close_to_tell": 2}, "mean_difference": 0.525, "mean_absolute_difference_as_percent_of_the_mean_size": 2.4, "mean_absolute_difference_in_changes_between_members_as_percent_of_their_mean_size": 5.2}}}]}